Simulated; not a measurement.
{"formula": "La4SbP3", "space_group": "Pmmm", "property": "Mössbauer parameters", "of": {"nucleus": "121Sb"}, "method": {"name": "r²SCAN+rVV10", "program": "dft", "known_error": "In our tests its isomer shifts missed 16 measured ones by 0.5 mm/s on average, and its quadrupole couplings missed 83 measured ones of various elements, three of them Sb's, by 10% in the median."}, "notes": ["The parameters are for atoms at rest. Velocities are for the γ ray of 37.13 keV. The coupling is eQVzz, for the ground level's tabulated quadrupole moment Q of −543 mb (Stone, IAEA, INDC(NDS)-0833, 2021).", "The isomer shift is against InSb, from the density at the nucleus by a straight line that is fitted to the measured shifts of 16 sites. In our tests that line put InSb itself at +0.47 mm/s, and not at zero. How well it ranks similar crystals hasn't been tested.", "Spin–orbit coupling is left out, which can move the gradients at and beside Sb. In our tests it moved some heavy elements' by next to nothing, and Bi's in Bi₂Se₃ by over half.", "Where the asymmetry is near 1, the signs and Vzz's axis say little."], "caution": "The crystal's structure or ground state is in some doubt; see the notes after the results.", "values": {"sites": {"Sb": {"isomer_shift_mm_per_s": 0.88, "quadrupole_coupling_mm_per_s": 1.19, "Vzz_1e21_V_per_m2": -2.72, "asymmetry": 0.82, "Vzz_axis": "along b (towards a neighbouring La)"}}}, "structure": {"cell": {"a": 4.346, "b": 6.196, "c": 8.754}, "sites": [["La", "1a", 0, 0, 0], ["La", "1c", 0, 0, 0.5], ["La", "2t", 0.5, 0.5, 0.2664], ["Sb", "1e", 0, 0.5, 0], ["P", "1g", 0, 0.5, 0.5], ["P", "2s", 0.5, 0, 0.2536]], "relaxed_in": "r²SCAN+rVV10", "starting_structure": "a calculated one from the Alexandria database"}, "ground_state": {"method": "r²SCAN+rVV10", "program": "dft", "energy_above_hull_meV_per_atom": 46, "magnetic_order": "none"}, "notes_on_the_results": {"notes": ["By Löwdin's projections, Sb's valence shell holds 1.51 s and 3.85 p electrons, of which the p orbital along the axis of Vzz holds 1.28 electrons, and the two across it 1.29 each on average. These counts move charge from anions to cations, so they compare only between sites with like neighbours, and to about 0.03 electron. In our tests an imbalance of under 0.2 electron followed the gradient poorly. In a few test crystals an s electron was worth about −19 mm/s of shift, and a p electron +1.", "The remaining notes are on the crystal's structure and ground state.", "The ground state's bands, in r²SCAN+rVV10, touch or overlap only slightly, and that functional can close a real gap."]}, "run_times": {"this_property": ["r²SCAN+rVV10 single point with electric field gradients, 2 runs (8 atoms): 11 s (864 k-points) and 17 s (1,680 k-points) on 16 vCPUs (AMD EPYC).", "r²SCAN+rVV10 single point (8 atoms, 360 k-points): 31 s on 4 vCPUs (AMD EPYC).", "Together these used 9.5 vCPU-minutes."]}}